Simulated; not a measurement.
{"formula": "Ba6BiP3", "space_group": "P2_1/m", "property": "Seebeck coefficient against doping and temperature", "of": {"carriers": "electrons"}, "method": {"name": "Boltzmann equation at a constant relaxation time, on r²SCAN's bands with spin–orbit coupling and without rVV10", "program": "The DFT code and BoltzTraP2 26.3.1", "known_error": "In our tests on 18 doped crystals with gaps under 1 eV in r²SCAN, it missed 76 measured coefficients by 24 μV/K in the median, and nine in ten by under 100. Our checks add no k-points between the lines that a note describes, so a value can occasionally be off by several times what they show, above all where many bands cross near an edge, as in a supercell."}, "notes": ["Each mass is that of one parabolic band with as many electrons and the same conductivity or Seebeck coefficient. Those are of the electrons alone, and count the undoped crystal's own among them.", "The values without an axis are for grains of all orientations side by side. In so low a symmetry the axes are the conductivity's principal ones, which are found anew at each doping and temperature.", "While one sign of carrier conducts, the coefficient depends on how the relaxation time changes with energy, and not on its length. The second set of values has scattering in proportion to the density of states, which in doped crystals missed measurements by more, nearly always falling short, and sometimes had the wrong sign.", "The highest power factor is sought among the dopings of 10¹⁷ to 10²¹ per cm³ that give the coefficient the carriers' own sign, and leave the Fermi level within 0.5 eV of the gap.", "Doping only moves the Fermi level in the static crystal's bands, which is crude at 10²¹ per cm³. Phonon drag and polarons are left out, and whether the crystal can be so doped or so heated isn't calculated.", "The remaining notes are on the crystal's structure and ground state.", "Without spin–orbit coupling, the gap in r²SCAN+rVV10 of a compound of Pb, Bi or Po can be far wider than the real one, as it is in PbTe and Bi₂Te₃.", "With spin–orbit coupling a gap in r²SCAN+rVV10 is usually too narrow, so it needn't be nearer the real one than the gap without."], "caution": "Some of these results are doubtful; see the notes after them.", "values": {"net_doping_per_cm3": [1e+18, 1e+19, 1e+20, 1e+21], "seebeck_coefficient_microvolt_per_K": {"300 K": [-454, -267, -144, -54], "600 K": [-372, -422, -243, -87], "900 K": [120, -156, -287, -113]}, "seebeck_coefficient_with_scattering_by_density_of_states_microvolt_per_K": {"300 K": [-372, -181, -19, 7], "600 K": [-325, -304, -120, -3], "900 K": [150, -76, -181, -33]}, "seebeck_coefficient_by_axis_microvolt_per_K": {"best conducting": {"300 K": [-454, -268, -150, -64], "600 K": [-271, -426, -250, -88], "900 K": [220, -47, -284, -108]}, "second": {"300 K": [-458, -270, -140, -29], "600 K": [-559, -414, -231, -77], "900 K": [-367, -417, -284, -109]}, "third": {"300 K": [-448, -259, -128, -55], "600 K": [-542, -420, -241, -102], "900 K": [-318, -412, -306, -140]}}, "conductivity_over_relaxation_time_1e18_per_ohm_m_s": {"300 K": [0.043, 0.41, 2.9, 13], "600 K": [0.029, 0.2, 1.8, 11], "900 K": [0.24, 0.24, 1.3, 8.9]}, "conductivity_over_relaxation_time_by_axis_1e18_per_ohm_m_s": {"best conducting": {"300 K": [0.073, 0.7, 5.0, 25], "600 K": [0.055, 0.36, 3.2, 20], "900 K": [0.58, 0.51, 2.3, 16]}, "second": {"300 K": [0.036, 0.35, 2.6, 9.7], "600 K": [0.02, 0.17, 1.5, 7.8], "900 K": [0.077, 0.14, 0.97, 6.4]}, "third": {"300 K": [0.02, 0.19, 1.3, 5.0], "600 K": [0.011, 0.089, 0.77, 4.5], "900 K": [0.048, 0.079, 0.55, 4.0]}}, "undoped_seebeck_coefficient_microvolt_per_K": {"300 K": 42, "600 K": 156, "900 K": 151}, "undoped_seebeck_coefficient_with_scattering_by_density_of_states_microvolt_per_K": {"300 K": -313, "600 K": 93, "900 K": 175}, "undoped_seebeck_coefficient_by_axis_microvolt_per_K": {"best conducting": {"300 K": 290, "600 K": 292, "900 K": 245}, "second": {"300 K": -644, "600 K": -421, "900 K": -351}, "third": {"300 K": -510, "600 K": -323, "900 K": -295}}, "undoped_conductivity_over_relaxation_time_1e18_per_ohm_m_s": {"300 K": 3.5e-05, "600 K": 0.023, "900 K": 0.24}, "undoped_conductivity_over_relaxation_time_by_axis_1e18_per_ohm_m_s": {"best conducting": {"300 K": 7.5e-05, "600 K": 0.054, "900 K": 0.61}, "second": {"300 K": 1.8e-05, "600 K": 0.0086, "900 K": 0.072}, "third": {"300 K": 1.1e-05, "600 K": 0.0051, "900 K": 0.046}}, "undoped_carriers_of_each_sign_per_cm3": {"300 K": 390000000000000.0, "600 K": 4e+17, "900 K": 5.7e+18}, "fermi_level_above_the_conduction_band_bottom_eV": {"300 K": [-0.07, 0.0, 0.08, 0.18], "600 K": [-0.23, -0.12, 0.01, 0.17], "900 K": [-0.29, -0.24, -0.07, 0.14]}, "conductivity_mass_in_electron_masses": {"300 K": [0.65, 0.68, 0.96, 2.1], "600 K": [1.4, 1.4, 1.6, 2.6], "900 K": [2.1, 2.1, 2.2, 3.2]}, "seebeck_mass_in_electron_masses": {"300 K": [0.74, 0.78, 1.2, 1.8], "600 K": [1.4, 1.4, 1.5, 1.5], "900 K": [1.5, 1.5, 1.5, 1.4]}, "highest_power_factor_over_relaxation_time_1e10_W_per_m_K2_s": {"300 K": 7.6, "600 K": 13, "900 K": 15}, "doping_at_that_power_factor_per_cm3": {"300 K": 3e+20, "600 K": 3e+20, "900 K": 4e+20}, "seebeck_coefficient_at_that_power_factor_microvolt_per_K": {"300 K": -107, "600 K": -167, "900 K": -184}, "gap_of_these_bands_eV": 0.56}, "structure": {"cell": {"a": 12.933, "b": 4.862, "c": 13.396, "beta": 107.54}, "sites": [["Ba", "2e", 0.0304, 0.25, 0.3985], ["Ba", "2e", 0.1053, 0.25, 0.9461], ["Ba", "2e", 0.377, 0.25, 0.5454], ["Ba", "2e", 0.5799, 0.25, 0.9125], ["Ba", "2e", 0.7031, 0.25, 0.2414], ["Ba", "2e", 0.7829, 0.25, 0.7282], ["Bi", "2e", 0.4377, 0.25, 0.2985], ["P", "2e", 0.0415, 0.25, 0.1688], ["P", "2e", 0.3374, 0.25, 0.911], ["P", "2e", 0.8169, 0.25, 0.4945]], "relaxed_in": "r²SCAN+rVV10", "starting_structure": "a calculated one from the Alexandria database"}, "ground_state": {"method": "r²SCAN+rVV10", "program": "dft", "energy_above_hull_meV_per_atom": 18, "magnetic_order": "none"}, "notes_on_the_results": {"notes": ["The undoped crystal's own electrons and holes change the coefficient by 10 μV/K or more up to 10¹⁸ per cm³ at 600 K and up to 10¹⁹ at 900 K, and the second set's often at heavier doping and lower temperature too. Those values, of which some even have their sign reversed, hang on the gap, and on giving electrons and holes the same relaxation time. r²SCAN usually makes a gap too narrow. HSE06 gives these bands a gap of 0.78 eV.", "The bands have a gap of 0.56 eV, against a gap of 0.72 eV without spin–orbit coupling.", "The sums count the calculated bands' states within 1.2 eV of the band edges, with BoltzTraP2's limit on the Fermi function's argument (fd._FD_XMAX) set to 60. For the second set, our script finds the mean squared velocity at each energy in bins of 0.005 meV, on up to eight randomly shifted k-meshes.", "BoltzTraP2 interpolated the bands from 421 k-points that symmetry leaves distinct, and misses further points near the edges by about 2 meV. The crystal's lattice planes lie up to 12.8 Å apart, so each k-point near a band edge was put on a line of 16 across the zone, at right angles to those planes. As a check, the sums were repeated with lines of half as many, and with a Fourier series that is smoother from one line to the next, each time with other random shifts. That changes the given tables of Seebeck coefficients and conductivities by 2% or less, with a coefficient's size taken as at least 86 μV/K and at most 500.", "The undoped values hang on the gap, and the coefficient above all on the assumption that electrons and holes have the same relaxation time. At 300 K the two sets disagree even in its sign, so the bands alone don't settle it. At 300 K they hold only for a perfect crystal, since a real one's defects can outnumber so few carriers."]}, "run_times": {"this_property": ["r²SCAN single point (20 atoms, 16 k-points): 22 s on 4 vCPUs (AMD EPYC).", "r²SCAN single point (20 atoms, 48 k-points): 14 s on 16 vCPUs (AMD EPYC).", "r²SCAN single point with band energies, 2 runs (20 atoms, 36 k-points): 16 s (bands at 5 k-points) and 29 s (bands at 71 k-points) on 16 vCPUs (AMD EPYC).", "r²SCAN+SOC single point with band energies, 2 runs (20 atoms, 24 k-points): 63 s (bands at 18 k-points) and 2.0 min (bands at 84 k-points) on 16 vCPUs (Intel Xeon).", "r²SCAN+SOC single point with band energies (20 atoms, 24 k-points, bands at 68 k-points): 6 s on one H100 GPU.", "r²SCAN+SOC single point with band energies, 2 runs (20 atoms, 24 k-points): 3.8 min (bands at 144 k-points) and 6.4 min (bands at 145 k-points) on 16 vCPUs (Intel Xeon).", "BoltzTraP2, band interpolation and Boltzmann transport, 3 runs (20 atoms, 22 bands): from 7 s (215 irreducible k-points) to 12 s (421 irreducible k-points) on 4 vCPUs (Intel Xeon), summing to 29 s.", "Together these used 3.9 vCPU-hours and 6 s of an H100."]}}